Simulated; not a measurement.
{"formula": "Na2MgMnCl6", "space_group": "R3", "property": "orbital make-up of the electronic states", "method": {"name": "r²SCAN+U (U = 1.7 eV on Mn), with Löwdin's projections of the states", "program": "our DFT code", "known_error": "In our tests on eleven compounds of Cr to Ni, VASP's U, which acts on other orbitals than our DFT code's, gave the d states 1 to 9 points more of the valence edge, in one made the lowest empty state another band's, and moved the d states' centre up by up to 0.4 eV and the anion's p down by up to 0.6 in the five where those were compared, while another choice of orbitals often changes a share by 10 to 60% of itself."}, "notes": ["Our DFT code projects the states on free atoms' orbitals, made orthogonal by Löwdin's method, and our own script averages over energy, so counts and shares are approximate.", "A shell's centre is the mean energy of the middle 80% of its filled states, over all its element's atoms, and its marks are the means around their 10% and 90% points. Its count includes its share of the bonds, so a formally empty shell has one too.", "Energies are from the valence-band top, and states are counted down to −12 eV, or −17 for Cl 3p. A shell may have gaps between its marks, so its centre is a mean and needn't be a level. Weight in a distant band can pull a mark far out, and the centre too.", "The U lowers the filled states of the shell that it acts on and raises the empty ones, so these figures depend on its size.", "The shares of the highest filled and the lowest empty state are means over any states that are degenerate with them. Those within 0.3 eV can differ, since a flatter band nearby can outweigh that state.", "The rest of the states lies in shells that aren't named, such as most elements' outer s, or in no orbital, as between the atoms. Most metals' empty p shells aren't projected on, so their neighbours' counts and shares take in part of that weight.", "The remaining notes are on the crystal's structure and ground state.", "In our tests on five chlorides and bromides, the gap in r²SCAN with a U was up to 1.5 eV too narrow.", "r²SCAN+U can choose the wrong magnetic order, or give one to a crystal that really has none."], "structure": {"cell": {"a": 6.693, "c": 17.497}, "sites": [["Na", "3a", 0, 0, 0], ["Na", "3a", 0, 0, 0.499], ["Mg", "3a", 0, 0, 0.7045], ["Mn", "3a", 0, 0, 0.2051], ["Cl", "9b", 0.0547, 0.7159, 0.7803], ["Cl", "9b", 0.0571, 0.3445, 0.2814]], "relaxed_in": "r²SCAN+U (U = 1.7 eV on Mn)", "starting_structure": "a calculated one from the Alexandria database"}, "values": {"filled_shells": {"Mn 3d": {"electrons_per_atom": 5.2, "centre_eV": -2.45, "lower_mark_eV": -3.7, "upper_mark_eV": -0.3}, "Cl 3p": {"electrons_per_atom": 5.7, "centre_eV": -1.74, "lower_mark_eV": -3.4, "upper_mark_eV": -0.7}}, "shares_within_0.3_eV_of_the_valence_band_top_percent": {"Cl 3p": 67, "Mn 3d": 31, "the rest": 2}, "shares_within_0.3_eV_of_the_conduction_band_bottom_percent": {"Mn 3d": 91, "Cl 3p": 2, "the rest": 7}, "shares_of_the_highest_filled_state_percent": {"Cl 3p": 67, "Mn 3d": 31, "the rest": 2}, "shares_of_the_lowest_empty_state_percent": {"Mn 3d": 88, "Cl 3p": 2, "the rest": 11}}, "ground_state": {"method": "r²SCAN+U", "program": "our DFT code", "energy_above_hull_meV_per_atom": 27, "magnetic_order": "antiferromagnetic"}, "run_times": {"this_property": ["Our DFT code, r²SCAN+U single point with density of states (20 atoms, 5×5×5 k-mesh, 10×10×10 k-mesh for the density of states, spin-polarised): 3.0 min on 16 vCPUs (Intel Xeon)."]}}